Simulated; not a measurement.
{"series": "Si–Si + HF → Si–F + H–Si, at the vacancy that O208 leaves in a stack of SiO₂ on Si(001) (model 3), and in stacks of the same bonding, by the channel's share of Ge", "what_changes": "the channel's share of Ge", "about": "These values are gathered from the members' own records, and the series may have further members that aren't given here. A pair of members is compared in the methods that have both. The methods disagree on it if two put it in opposite orders, each by more than any stated margin, and it's otherwise too close to tell if one is within that margin. Signs are counted likewise. A percentage is null where the mean size is within the margin. Agreement between methods doesn't show that they're right.", "quantities": [{"quantity": "the barrier from the start, in eV", "methods_and_checks": [{"for": ["25%: a vacancy of O, with Si₀.₇₅Ge₀.₂₅"], "about": "Plane-wave PAW DFT, with waves that fade out about a cutoff of 510 eV and end at 561, the one k-point (¼, ¼, ¼) and 0.01 eV of Gaussian smearing. A learned potential proposed each route, and r²SCAN and HSE06 each relaxed its ends and its elastic band, unless a member's note says otherwise. The other hybrids are single points on HSE06's path, and the other functionals on r²SCAN's. Each member has its own lowest route, so the partner atoms can differ, as well as what the series changes. A route has a start and an end. Each is this route's own local minimum, with the reactants or the products side by side, and their lowest form can lie well under it. A site alone was relaxed once from the clean stack's structure, with no search for lower forms. Against 10 measured activation energies of H₂'s reaction with dangling bonds and of the H's loss, with zero-point terms, HSE06 was 0.35 eV off on average (16% of their size). That missed our marks, but beat predicting no change between like cases. The others' mean misses were: HISS 0.36 eV (17%), r²SCAN 0.39 eV (18%). At the Si and Ge of a channel, its barriers counted from H₂ in the gas were on average 0.33 eV too low (21%), and its energies to free an H atom 0.48 eV too high (18%). Some of the measured barriers count from H₂ dissolved in the oxide, which could move that first error by 0.1 eV (6%) either way. Those are all in Si, SiGe, SiC or SiO₂, and no other material's, passivant's or step's energy was checked. On SiO₂ on strained Si₀.₇₅Ge₀.₂₅(001): The disorder of so small a cell leaves a built-in field of about 0.5 V/nm in the film, in HSE06, which shifts its levels with depth. The alloy's order has two planes of pure Si and two of half Ge in turn, which a trend with depth will follow. The three planes beside interface 2 have no Ge."}, {"for": ["50%: a vacancy of O, with Si₀.₅Ge₀.₅"], "about": "Plane-wave PAW DFT, with waves that fade out about a cutoff of 510 eV and end at 561, the one k-point (¼, ¼, ¼) and 0.01 eV of Gaussian smearing. A learned potential proposed each route, and r²SCAN and HSE06 each relaxed its ends and its elastic band, unless a member's note says otherwise. The other hybrids are single points on HSE06's path, and the other functionals on r²SCAN's. Each member has its own lowest route, so the partner atoms can differ, as well as what the series changes. A route has a start and an end. Each is this route's own local minimum, with the reactants or the products side by side, and their lowest form can lie well under it. A site alone was relaxed once from the clean stack's structure, with no search for lower forms. Against 10 measured activation energies of H₂'s reaction with dangling bonds and of the H's loss, with zero-point terms, HSE06 was 0.35 eV off on average (16% of their size). That missed our marks, but beat predicting no change between like cases. The others' mean misses were: HISS 0.36 eV (17%), r²SCAN 0.39 eV (18%). At the Si and Ge of a channel, its barriers counted from H₂ in the gas were on average 0.33 eV too low (21%), and its energies to free an H atom 0.48 eV too high (18%). Some of the measured barriers count from H₂ dissolved in the oxide, which could move that first error by 0.1 eV (6%) either way. Those are all in Si, SiGe, SiC or SiO₂, and no other material's, passivant's or step's energy was checked. On SiO₂ on strained Si₀.₅Ge₀.₅(001): The disorder of so small a cell leaves a built-in field of about 0.5 V/nm in the film, in HSE06, which shifts its levels with depth."}], "members": [{"member": "25%: a vacancy of O, with Si₀.₇₅Ge₀.₂₅", "note": "In r²SCAN another route's start, with the reactants placed otherwise, lies 0.16 eV under this one's, so the barrier from there is that much higher.", "HSE06": 0.8, "HISS": 0.88, "r²SCAN": 0.77, "r²SCAN+rVV10": 0.76, "RPBE": 0.81}, {"member": "50%: a vacancy of O, with Si₀.₅Ge₀.₅", "note": "In r²SCAN another route's start, with the reactants placed otherwise, lies 0.17 eV under this one's, so the barrier from there is that much higher.", "HSE06": 0.78, "HISS": 0.86, "r²SCAN": 0.75, "r²SCAN+rVV10": 0.75, "RPBE": 0.78}], "agreement": {"margin": 0.05, "all methods": {"on_each_member's_sign": {"agree": 2, "disagree": 0}, "on_each_pair's_order": {"agree": 0, "disagree": 0, "too_close_to_tell": 1}}, "HISS against HSE06": {"on_each_member's_sign": {"agree": 2, "disagree": 0}, "on_each_pair's_order": {"agree": 0, "disagree": 0, "too_close_to_tell": 1}, "mean_difference": 0.08, "mean_absolute_difference_as_percent_of_the_mean_size": 10.1, "mean_absolute_difference_in_changes_between_members_as_percent_of_their_mean_size": null}, "r²SCAN against HSE06": {"on_each_member's_sign": {"agree": 2, "disagree": 0}, "on_each_pair's_order": {"agree": 0, "disagree": 0, "too_close_to_tell": 1}, "mean_difference": -0.03, "mean_absolute_difference_as_percent_of_the_mean_size": 3.8, "mean_absolute_difference_in_changes_between_members_as_percent_of_their_mean_size": null}, "r²SCAN+rVV10 against HSE06": {"on_each_member's_sign": {"agree": 2, "disagree": 0}, "on_each_pair's_order": {"agree": 0, "disagree": 0, "too_close_to_tell": 1}, "mean_difference": -0.035, "mean_absolute_difference_as_percent_of_the_mean_size": 4.4, "mean_absolute_difference_in_changes_between_members_as_percent_of_their_mean_size": null}, "RPBE against HSE06": {"on_each_member's_sign": {"agree": 2, "disagree": 0}, "on_each_pair's_order": {"agree": 0, "disagree": 0, "too_close_to_tell": 1}, "mean_difference": 0.005, "mean_absolute_difference_as_percent_of_the_mean_size": 0.6, "mean_absolute_difference_in_changes_between_members_as_percent_of_their_mean_size": null}}}, {"quantity": "the reverse barrier, in eV", "methods_and_checks": [{"for": ["25%: a vacancy of O, with Si₀.₇₅Ge₀.₂₅"], "about": "Plane-wave PAW DFT, with waves that fade out about a cutoff of 510 eV and end at 561, the one k-point (¼, ¼, ¼) and 0.01 eV of Gaussian smearing. A learned potential proposed each route, and r²SCAN and HSE06 each relaxed its ends and its elastic band, unless a member's note says otherwise. The other hybrids are single points on HSE06's path, and the other functionals on r²SCAN's. Each member has its own lowest route, so the partner atoms can differ, as well as what the series changes. A route has a start and an end. Each is this route's own local minimum, with the reactants or the products side by side, and their lowest form can lie well under it. A site alone was relaxed once from the clean stack's structure, with no search for lower forms. Against 10 measured activation energies of H₂'s reaction with dangling bonds and of the H's loss, with zero-point terms, HSE06 was 0.35 eV off on average (16% of their size). That missed our marks, but beat predicting no change between like cases. The others' mean misses were: HISS 0.36 eV (17%), r²SCAN 0.39 eV (18%). At the Si and Ge of a channel, its barriers counted from H₂ in the gas were on average 0.33 eV too low (21%), and its energies to free an H atom 0.48 eV too high (18%). Some of the measured barriers count from H₂ dissolved in the oxide, which could move that first error by 0.1 eV (6%) either way. Those are all in Si, SiGe, SiC or SiO₂, and no other material's, passivant's or step's energy was checked. On SiO₂ on strained Si₀.₇₅Ge₀.₂₅(001): The disorder of so small a cell leaves a built-in field of about 0.5 V/nm in the film, in HSE06, which shifts its levels with depth. The alloy's order has two planes of pure Si and two of half Ge in turn, which a trend with depth will follow. The three planes beside interface 2 have no Ge."}, {"for": ["50%: a vacancy of O, with Si₀.₅Ge₀.₅"], "about": "Plane-wave PAW DFT, with waves that fade out about a cutoff of 510 eV and end at 561, the one k-point (¼, ¼, ¼) and 0.01 eV of Gaussian smearing. A learned potential proposed each route, and r²SCAN and HSE06 each relaxed its ends and its elastic band, unless a member's note says otherwise. The other hybrids are single points on HSE06's path, and the other functionals on r²SCAN's. Each member has its own lowest route, so the partner atoms can differ, as well as what the series changes. A route has a start and an end. Each is this route's own local minimum, with the reactants or the products side by side, and their lowest form can lie well under it. A site alone was relaxed once from the clean stack's structure, with no search for lower forms. Against 10 measured activation energies of H₂'s reaction with dangling bonds and of the H's loss, with zero-point terms, HSE06 was 0.35 eV off on average (16% of their size). That missed our marks, but beat predicting no change between like cases. The others' mean misses were: HISS 0.36 eV (17%), r²SCAN 0.39 eV (18%). At the Si and Ge of a channel, its barriers counted from H₂ in the gas were on average 0.33 eV too low (21%), and its energies to free an H atom 0.48 eV too high (18%). Some of the measured barriers count from H₂ dissolved in the oxide, which could move that first error by 0.1 eV (6%) either way. Those are all in Si, SiGe, SiC or SiO₂, and no other material's, passivant's or step's energy was checked. On SiO₂ on strained Si₀.₅Ge₀.₅(001): The disorder of so small a cell leaves a built-in field of about 0.5 V/nm in the film, in HSE06, which shifts its levels with depth."}], "members": [{"member": "25%: a vacancy of O, with Si₀.₇₅Ge₀.₂₅", "note": "In r²SCAN another route's start, with the reactants placed otherwise, lies 0.16 eV under this one's, so the barrier from there is that much higher.", "HSE06": 2.38, "HISS": 2.66, "r²SCAN": 2.4, "r²SCAN+rVV10": 2.37, "RPBE": 2.02}, {"member": "50%: a vacancy of O, with Si₀.₅Ge₀.₅", "note": "In r²SCAN another route's start, with the reactants placed otherwise, lies 0.17 eV under this one's, so the barrier from there is that much higher.", "HSE06": 2.4, "HISS": 2.69, "r²SCAN": 2.43, "r²SCAN+rVV10": 2.4, "RPBE": 2.05}], "agreement": {"margin": 0.05, "all methods": {"on_each_member's_sign": {"agree": 2, "disagree": 0}, "on_each_pair's_order": {"agree": 0, "disagree": 0, "too_close_to_tell": 1}}, "HISS against HSE06": {"on_each_member's_sign": {"agree": 2, "disagree": 0}, "on_each_pair's_order": {"agree": 0, "disagree": 0, "too_close_to_tell": 1}, "mean_difference": 0.285, "mean_absolute_difference_as_percent_of_the_mean_size": 11.9, "mean_absolute_difference_in_changes_between_members_as_percent_of_their_mean_size": null}, "r²SCAN against HSE06": {"on_each_member's_sign": {"agree": 2, "disagree": 0}, "on_each_pair's_order": {"agree": 0, "disagree": 0, "too_close_to_tell": 1}, "mean_difference": 0.025, "mean_absolute_difference_as_percent_of_the_mean_size": 1.0, "mean_absolute_difference_in_changes_between_members_as_percent_of_their_mean_size": null}, "r²SCAN+rVV10 against HSE06": {"on_each_member's_sign": {"agree": 2, "disagree": 0}, "on_each_pair's_order": {"agree": 0, "disagree": 0, "too_close_to_tell": 1}, "mean_difference": -0.005, "mean_absolute_difference_as_percent_of_the_mean_size": 0.2, "mean_absolute_difference_in_changes_between_members_as_percent_of_their_mean_size": null}, "RPBE against HSE06": {"on_each_member's_sign": {"agree": 2, "disagree": 0}, "on_each_pair's_order": {"agree": 0, "disagree": 0, "too_close_to_tell": 1}, "mean_difference": -0.355, "mean_absolute_difference_as_percent_of_the_mean_size": 14.9, "mean_absolute_difference_in_changes_between_members_as_percent_of_their_mean_size": null}}}, {"quantity": "the reaction energy, in eV", "methods_and_checks": [{"for": ["25%: a vacancy of O, with Si₀.₇₅Ge₀.₂₅"], "about": "Plane-wave PAW DFT, with waves that fade out about a cutoff of 510 eV and end at 561, the one k-point (¼, ¼, ¼) and 0.01 eV of Gaussian smearing. A learned potential proposed each route, and r²SCAN and HSE06 each relaxed its ends and its elastic band, unless a member's note says otherwise. The other hybrids are single points on HSE06's path, and the other functionals on r²SCAN's. Each member has its own lowest route, so the partner atoms can differ, as well as what the series changes. A route has a start and an end. Each is this route's own local minimum, with the reactants or the products side by side, and their lowest form can lie well under it. A site alone was relaxed once from the clean stack's structure, with no search for lower forms. Against 10 measured activation energies of H₂'s reaction with dangling bonds and of the H's loss, with zero-point terms, HSE06 was 0.35 eV off on average (16% of their size). That missed our marks, but beat predicting no change between like cases. The others' mean misses were: HISS 0.36 eV (17%), r²SCAN 0.39 eV (18%). At the Si and Ge of a channel, its barriers counted from H₂ in the gas were on average 0.33 eV too low (21%), and its energies to free an H atom 0.48 eV too high (18%). Some of the measured barriers count from H₂ dissolved in the oxide, which could move that first error by 0.1 eV (6%) either way. Those are all in Si, SiGe, SiC or SiO₂, and no other material's, passivant's or step's energy was checked. On SiO₂ on strained Si₀.₇₅Ge₀.₂₅(001): The disorder of so small a cell leaves a built-in field of about 0.5 V/nm in the film, in HSE06, which shifts its levels with depth. The alloy's order has two planes of pure Si and two of half Ge in turn, which a trend with depth will follow. The three planes beside interface 2 have no Ge."}, {"for": ["50%: a vacancy of O, with Si₀.₅Ge₀.₅"], "about": "Plane-wave PAW DFT, with waves that fade out about a cutoff of 510 eV and end at 561, the one k-point (¼, ¼, ¼) and 0.01 eV of Gaussian smearing. A learned potential proposed each route, and r²SCAN and HSE06 each relaxed its ends and its elastic band, unless a member's note says otherwise. The other hybrids are single points on HSE06's path, and the other functionals on r²SCAN's. Each member has its own lowest route, so the partner atoms can differ, as well as what the series changes. A route has a start and an end. Each is this route's own local minimum, with the reactants or the products side by side, and their lowest form can lie well under it. A site alone was relaxed once from the clean stack's structure, with no search for lower forms. Against 10 measured activation energies of H₂'s reaction with dangling bonds and of the H's loss, with zero-point terms, HSE06 was 0.35 eV off on average (16% of their size). That missed our marks, but beat predicting no change between like cases. The others' mean misses were: HISS 0.36 eV (17%), r²SCAN 0.39 eV (18%). At the Si and Ge of a channel, its barriers counted from H₂ in the gas were on average 0.33 eV too low (21%), and its energies to free an H atom 0.48 eV too high (18%). Some of the measured barriers count from H₂ dissolved in the oxide, which could move that first error by 0.1 eV (6%) either way. Those are all in Si, SiGe, SiC or SiO₂, and no other material's, passivant's or step's energy was checked. On SiO₂ on strained Si₀.₅Ge₀.₅(001): The disorder of so small a cell leaves a built-in field of about 0.5 V/nm in the film, in HSE06, which shifts its levels with depth."}], "members": [{"member": "25%: a vacancy of O, with Si₀.₇₅Ge₀.₂₅", "note": "In r²SCAN another route's start, with the reactants placed otherwise, lies 0.16 eV under this one's, so the barrier from there is that much higher.", "HSE06": -1.58, "HISS": -1.79, "r²SCAN": -1.64, "r²SCAN+rVV10": -1.61, "RPBE": -1.21}, {"member": "50%: a vacancy of O, with Si₀.₅Ge₀.₅", "note": "In r²SCAN another route's start, with the reactants placed otherwise, lies 0.17 eV under this one's, so the barrier from there is that much higher.", "HSE06": -1.62, "HISS": -1.83, "r²SCAN": -1.68, "r²SCAN+rVV10": -1.65, "RPBE": -1.26}], "agreement": {"margin": 0.05, "all methods": {"on_each_member's_sign": {"agree": 2, "disagree": 0}, "on_each_pair's_order": {"agree": 0, "disagree": 0, "too_close_to_tell": 1}}, "HISS against HSE06": {"on_each_member's_sign": {"agree": 2, "disagree": 0}, "on_each_pair's_order": {"agree": 0, "disagree": 0, "too_close_to_tell": 1}, "mean_difference": -0.21, "mean_absolute_difference_as_percent_of_the_mean_size": 13.1, "mean_absolute_difference_in_changes_between_members_as_percent_of_their_mean_size": null}, "r²SCAN against HSE06": {"on_each_member's_sign": {"agree": 2, "disagree": 0}, "on_each_pair's_order": {"agree": 0, "disagree": 0, "too_close_to_tell": 1}, "mean_difference": -0.06, "mean_absolute_difference_as_percent_of_the_mean_size": 3.7, "mean_absolute_difference_in_changes_between_members_as_percent_of_their_mean_size": null}, "r²SCAN+rVV10 against HSE06": {"on_each_member's_sign": {"agree": 2, "disagree": 0}, "on_each_pair's_order": {"agree": 0, "disagree": 0, "too_close_to_tell": 1}, "mean_difference": -0.03, "mean_absolute_difference_as_percent_of_the_mean_size": 1.9, "mean_absolute_difference_in_changes_between_members_as_percent_of_their_mean_size": null}, "RPBE against HSE06": {"on_each_member's_sign": {"agree": 2, "disagree": 0}, "on_each_pair's_order": {"agree": 0, "disagree": 0, "too_close_to_tell": 1}, "mean_difference": 0.365, "mean_absolute_difference_as_percent_of_the_mean_size": 22.8, "mean_absolute_difference_in_changes_between_members_as_percent_of_their_mean_size": null}}}, {"quantity": "the top's height over the separated reactants, with the site neutral, any molecule in the gas and any carrier at the band edge of the material that each member names, in eV", "methods_and_checks": [{"for": ["25%: a vacancy of O, with Si₀.₇₅Ge₀.₂₅"], "about": "Plane-wave PAW DFT, with waves that fade out about a cutoff of 510 eV and end at 561, the one k-point (¼, ¼, ¼) and 0.01 eV of Gaussian smearing. A learned potential proposed each route, and r²SCAN and HSE06 each relaxed its ends and its elastic band, unless a member's note says otherwise. The other hybrids are single points on HSE06's path, and the other functionals on r²SCAN's. Each member has its own lowest route, so the partner atoms can differ, as well as what the series changes. A route has a start and an end. Each is this route's own local minimum, with the reactants or the products side by side, and their lowest form can lie well under it. A site alone was relaxed once from the clean stack's structure, with no search for lower forms. Against 10 measured activation energies of H₂'s reaction with dangling bonds and of the H's loss, with zero-point terms, HSE06 was 0.35 eV off on average (16% of their size). That missed our marks, but beat predicting no change between like cases. The others' mean misses were: HISS 0.36 eV (17%), r²SCAN 0.39 eV (18%). At the Si and Ge of a channel, its barriers counted from H₂ in the gas were on average 0.33 eV too low (21%), and its energies to free an H atom 0.48 eV too high (18%). Some of the measured barriers count from H₂ dissolved in the oxide, which could move that first error by 0.1 eV (6%) either way. Those are all in Si, SiGe, SiC or SiO₂, and no other material's, passivant's or step's energy was checked. On SiO₂ on strained Si₀.₇₅Ge₀.₂₅(001): The disorder of so small a cell leaves a built-in field of about 0.5 V/nm in the film, in HSE06, which shifts its levels with depth. The alloy's order has two planes of pure Si and two of half Ge in turn, which a trend with depth will follow. The three planes beside interface 2 have no Ge."}, {"for": ["50%: a vacancy of O, with Si₀.₅Ge₀.₅"], "about": "Plane-wave PAW DFT, with waves that fade out about a cutoff of 510 eV and end at 561, the one k-point (¼, ¼, ¼) and 0.01 eV of Gaussian smearing. A learned potential proposed each route, and r²SCAN and HSE06 each relaxed its ends and its elastic band, unless a member's note says otherwise. The other hybrids are single points on HSE06's path, and the other functionals on r²SCAN's. Each member has its own lowest route, so the partner atoms can differ, as well as what the series changes. A route has a start and an end. Each is this route's own local minimum, with the reactants or the products side by side, and their lowest form can lie well under it. A site alone was relaxed once from the clean stack's structure, with no search for lower forms. Against 10 measured activation energies of H₂'s reaction with dangling bonds and of the H's loss, with zero-point terms, HSE06 was 0.35 eV off on average (16% of their size). That missed our marks, but beat predicting no change between like cases. The others' mean misses were: HISS 0.36 eV (17%), r²SCAN 0.39 eV (18%). At the Si and Ge of a channel, its barriers counted from H₂ in the gas were on average 0.33 eV too low (21%), and its energies to free an H atom 0.48 eV too high (18%). Some of the measured barriers count from H₂ dissolved in the oxide, which could move that first error by 0.1 eV (6%) either way. Those are all in Si, SiGe, SiC or SiO₂, and no other material's, passivant's or step's energy was checked. On SiO₂ on strained Si₀.₅Ge₀.₅(001): The disorder of so small a cell leaves a built-in field of about 0.5 V/nm in the film, in HSE06, which shifts its levels with depth."}], "members": [{"member": "25%: a vacancy of O, with Si₀.₇₅Ge₀.₂₅", "note": "In r²SCAN another route's start, with the reactants placed otherwise, lies 0.16 eV under this one's, so the barrier from there is that much higher.", "HSE06": 0.97, "HISS": 1.0, "r²SCAN": 0.74, "r²SCAN+rVV10": 0.58, "RPBE": 1.28}, {"member": "50%: a vacancy of O, with Si₀.₅Ge₀.₅", "note": "In r²SCAN another route's start, with the reactants placed otherwise, lies 0.17 eV under this one's, so the barrier from there is that much higher.", "HSE06": 0.95, "HISS": 0.97, "r²SCAN": 0.72, "r²SCAN+rVV10": 0.57, "RPBE": 1.26}], "agreement": {"margin": 0.05, "all methods": {"on_each_member's_sign": {"agree": 2, "disagree": 0}, "on_each_pair's_order": {"agree": 0, "disagree": 0, "too_close_to_tell": 1}}, "HISS against HSE06": {"on_each_member's_sign": {"agree": 2, "disagree": 0}, "on_each_pair's_order": {"agree": 0, "disagree": 0, "too_close_to_tell": 1}, "mean_difference": 0.025, "mean_absolute_difference_as_percent_of_the_mean_size": 2.6, "mean_absolute_difference_in_changes_between_members_as_percent_of_their_mean_size": null}, "r²SCAN against HSE06": {"on_each_member's_sign": {"agree": 2, "disagree": 0}, "on_each_pair's_order": {"agree": 0, "disagree": 0, "too_close_to_tell": 1}, "mean_difference": -0.23, "mean_absolute_difference_as_percent_of_the_mean_size": 24.0, "mean_absolute_difference_in_changes_between_members_as_percent_of_their_mean_size": null}, "r²SCAN+rVV10 against HSE06": {"on_each_member's_sign": {"agree": 2, "disagree": 0}, "on_each_pair's_order": {"agree": 0, "disagree": 0, "too_close_to_tell": 1}, "mean_difference": -0.385, "mean_absolute_difference_as_percent_of_the_mean_size": 40.1, "mean_absolute_difference_in_changes_between_members_as_percent_of_their_mean_size": null}, "RPBE against HSE06": {"on_each_member's_sign": {"agree": 2, "disagree": 0}, "on_each_pair's_order": {"agree": 0, "disagree": 0, "too_close_to_tell": 1}, "mean_difference": 0.31, "mean_absolute_difference_as_percent_of_the_mean_size": 32.3, "mean_absolute_difference_in_changes_between_members_as_percent_of_their_mean_size": null}}}]}